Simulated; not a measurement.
{"formula": "K2Ag(CO3)2", "space_group": "C2/m", "property": "a calculation that gave no result", "of": {"calculation": "a fit to the energies of spin orders", "settings": {"transition": "Néel"}}, "method": {"name": "a fit to the energies of spin orders, for the crystal as relaxed in r²SCAN", "program": "The DFT code for the ground state"}, "notes": ["The remaining notes are on the crystal's structure and ground state.", "r²SCAN can choose the wrong magnetic order, or give one to a crystal that really has none."], "caution": "The crystal's structure or ground state is in some doubt; see the notes after the results.", "structure": {"cell": {"a": 10.773, "b": 5.101, "c": 6.293, "beta": 114.6}, "sites": [["K", "4i", 0.1909, 0, 0.6905], ["Ag", "2a", 0, 0, 0], ["C", "4i", 0.4885, 0, 0.2296], ["O", "4i", 0.3611, 0, 0.1489], ["O", "8j", 0.061, 0.2846, 0.2764]], "relaxed_in": "r²SCAN", "starting_structure": "a calculated one from the Alexandria database"}, "ground_state": {"method": "r²SCAN", "program": "dft", "energy_above_hull_meV_per_atom": 0, "magnetic_order": "antiferromagnetic"}, "notes_on_the_results": {"notes": ["The calculation in r²SCAN gave no ordering temperature. The couplings were to be fitted to the energies of collinear orders. 10 runs were made, in cells of up to 22 atoms, of which 8 are left out, for moments that changed their sizes or directions. The k-meshes have 64 to 75 points. That leaves too few to fix the couplings, so there are no values. Spins that turn over or change size with their order don't follow a Heisenberg model.", "The remaining notes are on the crystal's structure and ground state.", "In r²SCAN, a gap as narrow as this crystal's is often half the real one, or less."]}, "run_times": {"this_calculation": ["r²SCAN single point, 18 runs (22 atoms, spin-polarised): from 4 s (60 k-points) to 24 s (64 k-points) on 16 vCPUs, summing to 3.9 min."]}}